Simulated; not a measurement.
{"formula": "Cs2Ag2TiS4", "space_group": "P4_2/mcm", "property": "relaxed structure and ground state", "method": {"name": "revPBE", "program": "dft", "in_general": "The crystal is relaxed with density functional theory in a plane-wave PAW code, using revPBE, a GGA functional, with spin. DFT starts from a learned potential's guess (PET-MAD or PET-OMat) where that lies near the starting structure, and from the starting structure too where the guess goes far. A few collinear magnetic orders are tried wherever a moment survives, and the relaxation keeps the starting symmetry unless such an order lowers it. All this is at 0 K, for perfectly ordered crystals, without zero-point energy, spin–orbit coupling, a Hubbard U or long-range dispersion forces."}, "values": {"volume_Å3_per_atom": 30.78, "density_g_per_cm3": 3.94, "formation_energy_eV_per_atom": -0.993, "band_gap_eV": 1.74, "least_direct_gap_eV": 1.91, "magnetic_order": "none"}, "structure": {"cell": {"a": 6.212, "c": 14.357}, "sites": [["Cs", "4i", 0.2599, 0.2599, 0], ["Ag", "4e", 0, 0.5, 0.25], ["Ti", "2b", 0, 0, 0.25], ["S", "8o", 0.2113, 0.2113, 0.3462]], "relaxed_in": "revPBE", "starting_structure": "a measured one from the Crystallography Open Database", "before_relaxation": {"space_group": "P4_2/mcm", "cell": {"a": 6.024, "c": 13.566}, "sites": [["Cs", "4i", 0.2714, 0.2714, 0], ["Ag", "4e", 0, 0.5, 0.25], ["Ti", "2b", 0, 0, 0.25], ["S", "8o", 0.2148, 0.2148, 0.3519]]}}, "measured": ["Measured at 153 K: a = 6.024 Å and c = 13.566 Å (Huang and Ibers, Inorganic Chemistry, 2001; COD 4319682). The relaxed volume is 12.5% larger. In the measured cell, the relaxed fractional coordinates put every atom within 0.10 Å of its measured place."], "notes_on_the_results": {"notes": ["Relaxed Cs₂Ag₂TiS₄: space group P4_2/mcm, 18 atoms in the primitive cell, 30.78 Å³ per atom, 3.94 g/cm³", "Neighbours: Cs has 8 S (4 at 3.68 and 4 at 3.97 Å) [CsS₈ cube]. Ag has 4 S at 2.62 Å and 2 Ti at 3.11 Å [AgS₄ tetrahedron, angles 93 to 120°]. Ti has 4 S at 2.31 Å and 4 Ag at 3.11 Å [TiS₄ tetrahedron]. S has 1 Ti at 2.31 Å, 2 Ag at 2.62 Å and 4 Cs (2 at 3.68 and 2 at 3.97 Å).", "Formation energy: −0.993 eV per atom, from bcc Cs (space group Im-3m), fcc Ag (space group Fm-3m), hcp Ti (space group P6_3/mmc) and orthorhombic S₈ (space group Fddd).", "Magnetism: no moments survive from a start with parallel spins.", "Band gap (revPBE): 1.74 eV, indirect, from M to Γ. The least direct gap is 1.91 eV, at M."]}, "run_times": {"this_calculation": ["revPBE single point, 2 runs (18 atoms): 9 s (18 k-points, spin-polarised) and 11 s (72 k-points) on 4 vCPUs (AMD EPYC).", "revPBE relaxation (18 atoms, 18 k-points, 6 steps): 11 s on 4 vCPUs (AMD EPYC).", "revPBE single point with band energies, 2 runs (18 atoms, 16 k-points): 8 s (bands at 11 k-points) and 13 s (bands at 30 k-points) on 4 vCPUs (AMD EPYC).", "Together these used 3.5 vCPU-minutes."]}}